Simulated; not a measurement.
{"material": "A free film of rock salt (Fm-3m) AlN with (110) faces, 7 layers of cations thick, at its crystal's own lattice, bare", "series": ["A free film of rock salt (Fm-3m) AlN with (110) faces, at its crystal's own lattice, bare. What changes is the thickness.", "A free film of a compound in the phase rock salt (Fm-3m) with (110) faces, 7 layers of cations thick, at its crystal's own lattice, bare. What changes is the compound."], "method": "Plane-wave PAW DFT in VASP 6.6.1, with static nuclei and a 600 eV cutoff, on a neutral periodic film of Al7N7 with 14 Å of vacuum and a dipole correction. It was cut from the crystal's r²SCAN+rVV10 structure (indexed on a cell of 4.030, 4.030 and 4.030 Å at 90.0°, 90.0° and 90.0°), with a face of 2.850 × 4.030 Å at 90.0°. Energies are on a 5×2 k-mesh that is shifted off Γ. Levels are on a 6×4 one with Γ, which can miss a band's edge, and so are HSE06's energies, as differences from r²SCAN+rVV10's. One-shot HSE06 is HSE06's energy and levels on r²SCAN+rVV10's orbitals, without self-consistency. There is no vibrational energy, substrate or electrode. The learned potential PET-MAD, with an electrostatic term of ours, relaxed 124 arrangements of a face on 1 cut between the layers of cations, with the inside held, and then 14 whole films. It also relaxed 8 starts made from the forms that like films take at another thickness or strain, in a smaller cell or in a like compound. With steps from PET-MAD, r²SCAN+rVV10 relaxed 1 structure. No larger cell was searched, and no other phase unless this film or a like one fell into it. Every atom was free, with no symmetry. The other functionals' values are single points on that structure and on its crystal's. By our own marks, a film keeps its phase if at most a twentieth of its middle layers' bonds break, as few are new, and as vectors they lie within 0.35 Å of the crystal's on average. A bond that moves by over 1.2 Å counts as broken.", "known_errors": ["r²SCAN+rVV10's bare surface energies, as means over Wulff shapes, against 17 measured on oxides, nearly all by calorimetry on powders: 28% off on average (our mark is 25%), and 7 are too large in size; the changes between them are 79% off (mark 50%), and 37 of 49 go the right way. This missed our marks. The measurements disagree too: monoclinic ZrO2 has 3.45 J/m² by its heat of solution (Radha et al., 2009), and 1.93 by that of adsorbing water (Drazin and Castro, 2015).", "r²SCAN+rVV10's shifts of the outer atoms, against 18 from diffraction on TiO2, Al2O3, MgO and ZnO: 64% off on average (our mark is 40%), and 12 are too large in size; 16 of 18 have the right sign. This missed our marks.", "The crystals' ionisation energies in HSE06, one-shot or self-consistent, against 9 from photoemission on oxides and GaN: 7% off on average (our mark is 10%), and 3 are too large in size; the changes between them are 71% off (mark 50%), and 24 of 27 go the right way. This missed our marks.", "A search with twice the effort, from another seed, found a lower form, by over 0.02 J/m², in 0 of 40 bare films that keep their phase. The largest gain was 0.00 J/m², or 0% of their mean surface energy.", "The records give the forms so found, but a film with no such start may have missed as much.", "In PBEsol, Quantum ESPRESSO's energies for each area differ from VASP's by 1.1% on average, in 82 of our bare films.", "On average over the 39 of our bare AlN films that had both, one-shot HSE06 differs from self-consistent HSE06 by 0.2% in the energy for each area, +0.12 eV (+1.9%) in the ionisation energy and +0.01 eV (+0.3%) in the gap."], "thickness_at_the_crystal's_density_nm": 1.0, "r²SCAN+rVV10_phase": "Of the 30 bonds that its middle has as cut, it has broken 0, and it has made 0 new. As vectors they lie 0.05 Å from the crystal's. The coordination there is 6.0. So it keeps its phase.", "energies": {"about": "The film's energy over that of its crystal, for the area of its two faces, so it's their mean.", "surface_energy_J_per_m2": {"r²SCAN+rVV10": 3.829, "r²SCAN": 3.565, "PBEsol": 3.441, "LDA": 3.607, "one-shot HSE06": 3.545, "HSE06": 3.538, "spread_as_percent_of_the_main_value": 10}, "the_compound's_usual_phase": "wurtzite (P6₃mc)", "the_film's_energy_over_that_phase's_crystal_meV_per_cation": {"r²SCAN+rVV10": 1073.3, "r²SCAN": 1061.1, "PBEsol": 911.8, "LDA": 926.7, "one-shot HSE06": 1040.4, "HSE06": 1037.8}, "its_own_crystal's_part_of_that_meV_per_cation": {"r²SCAN+rVV10": 289.1, "r²SCAN": 331.0, "PBEsol": 207.2, "LDA": 188.1, "one-shot HSE06": 314.4, "HSE06": 313.3}}, "r²SCAN+rVV10_stress": {"about": "The film's stress beyond its crystal's, as the mean of its two faces. It's positive where a face would shrink, and x is along the cell's first axis.", "surface_stress_N_per_m": {"xx": -8.45, "yy": 11.09, "xy": 0.01}}, "levels_eV": {"the_top's_vacuum_over_the_bottom's": {"r²SCAN+rVV10": -0.02, "r²SCAN": -0.02, "PBEsol": -0.02, "LDA": -0.02, "HSE06": -0.02}, "about_the_edges": "Against the vacuum beside each face. The film's own edges are its last filled and first empty levels, wherever in the film they lie. The crystal's edges are those of the bulk, placed by the mean potential at the middle layers' cations, so they leave out surface states and confinement.", "the_film's_own_edges": {"r²SCAN+rVV10": {"top": {"ionisation_energy": 4.73, "electron_affinity": 3.23}, "bottom": {"ionisation_energy": 4.75, "electron_affinity": 3.25}, "gap": 1.5}, "one-shot HSE06": {"top": {"ionisation_energy": 5.36, "electron_affinity": 3.07}, "bottom": {"ionisation_energy": 5.38, "electron_affinity": 3.09}, "gap": 2.29}, "HSE06": {"top": {"ionisation_energy": 5.18, "electron_affinity": 2.91}, "bottom": {"ionisation_energy": 5.2, "electron_affinity": 2.93}, "gap": 2.27}}, "the_crystal's_edges": {"r²SCAN+rVV10": {"top": {"ionisation_energy": 5.62, "electron_affinity": 0.06}, "bottom": {"ionisation_energy": 5.64, "electron_affinity": 0.08}, "gap": 5.56}, "one-shot HSE06": {"top": {"ionisation_energy": 6.18, "electron_affinity": 0.19}, "bottom": {"ionisation_energy": 6.19, "electron_affinity": 0.21}, "gap": 5.98}, "HSE06": {"top": {"ionisation_energy": 5.94, "electron_affinity": -0.13}, "bottom": {"ionisation_energy": 5.96, "electron_affinity": -0.11}, "gap": 6.07}}}, "r²SCAN+rVV10_structure": {"about": "Coordinations are Hoppe's effective ones, with their weighted bond lengths. An anion's charge is Bader's, with its hydrogens'. A face's anions are those down to 1.2 Å under its outer layer of cations.", "space_group_within_0.05_A": "Pmmm", "its_cut_leaves_two_like_faces": true, "the_crystal": {"coordination": 6.0, "bond_A": 2.015, "bader_charge_e": 2.48, "anions": ["1 N on 6 cations at 2.01 Å, -2.48 e"]}, "layers_of_cations_from_the_top": {"coordination": [3.9, 5.8, 6.0, 6.0, 6.0, 5.8, 3.9], "bond_A": [1.959, 1.995, 2.017, 2.011, 2.017, 1.995, 1.959], "bader_charge_e": [2.29, 2.46, 2.47, 2.47, 2.47, 2.46, 2.29]}, "spacings_between_them_A": [1.207, 1.541, 1.398, 1.398, 1.541, 1.208], "their_changes_from_the_crystal's_percent": [-15.3, 8.2, -1.9, -1.9, 8.1, -15.2], "each_face's_anions_and_any_foreign_ones_inside": {"top": ["1 N on 4 cations at 1.97 Å, -2.27 e"], "bottom": ["1 N on 4 cations at 1.97 Å, -2.27 e"]}, "cell_A": [[2.85, 0.0, 0.0], [0.0, 4.03, 0.0], [0.0, 0.0, 22.5]], "fractional_positions": {"N": "0.4990 0.9992 0.6882; 0.9991 0.4993 0.6273; 0.4993 0.9993 0.5630; 0.9994 0.4993 0.5000; 0.4995 0.9993 0.4370; 0.9996 0.4993 0.3727; 0.4996 0.9993 0.3118", "Al": "0.4990 0.4992 0.6843; 0.9990 0.9993 0.6306; 0.4993 0.4993 0.5622; 0.9994 0.9993 0.5000; 0.4995 0.4993 0.4379; 0.9996 0.9993 0.3694; 0.4996 0.4993 0.3157"}}, "run_times": ["a crystal's r²SCAN+rVV10 relaxation in VASP, with steps from PET-MAD, 2 runs (2 to 4 atoms): 84 to 162 s each on 8 vCPUs (AMD EPYC).", "a search of the faces with the learned potential PET-MAD, 2 runs (14 atoms): 62 to 72 s each on 16 vCPUs (Intel Xeon).", "a film's r²SCAN+rVV10 relaxation in VASP, with steps from PET-MAD (14 atoms): 193 s on 8 vCPUs (AMD EPYC).", "relaxations with the learned potential PET-MAD, 2 runs (14 atoms): 30 to 34 s each on 8 vCPUs (Intel Xeon).", "a film's single points in VASP, in r²SCAN+rVV10, r²SCAN, PBEsol and the LDA, with Bader's charges by critic2 (14 atoms): 213 s on 8 vCPUs (AMD EPYC).", "a film's one-shot HSE06 single point in VASP, after one in r²SCAN+rVV10 (14 atoms): 164 s on 8 vCPUs (AMD EPYC).", "a film's HSE06 single point in VASP, after one in r²SCAN+rVV10 (14 atoms): 796 s on 16 vCPUs (AMD EPYC).", "a crystal's single points in VASP, in r²SCAN+rVV10, r²SCAN, PBEsol and the LDA, with Bader's charges by critic2, 3 runs (2 to 4 atoms): 77 to 229 s each on 8 vCPUs (AMD EPYC).", "a crystal's one-shot HSE06 single point in VASP, after one in r²SCAN+rVV10, 3 runs (2 to 4 atoms): 55 to 73 s each on 8 vCPUs (AMD EPYC).", "a crystal's HSE06 single point in VASP, after one in r²SCAN+rVV10, 3 runs (2 to 4 atoms): 232 to 517 s each on 16 vCPUs (AMD EPYC)."]}